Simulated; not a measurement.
{"formula": "Ba2AlSnTe5", "space_group": "Cmc2_1", "property": "Bader charges", "method": {"name": "r²SCAN+rVV10, with Bader's analysis of the density", "program": "our DFT code", "known_error": "In our tests on over 100 crystals, our DFT code's and VASP's mean charges of an element differed by 0.01 e in the median, and by about 0.3 e at most, in perchlorates, where our DFT code's match a calculation with all the electrons."}, "notes": ["Sites are numbered by element in the order of the structure's list, and are given only where an element's atoms differ by 0.05 e or more.", "A Bader charge is not an oxidation state: in a salt it's usually smaller, and in an alloy it also counts how the atoms share the space.", "Our own script averages the atoms' charges, and gives any maximum of the density on a bond between two like atoms of a non-metal or metalloid to those atoms.", "Electrons between the atoms, as in an electride, count as an atom's unless the density has a maximum there.", "The values leave out spin–orbit coupling."], "structure": {"cell": {"a": 4.519, "b": 20.685, "c": 13.567}, "sites": [["Ba", "4a", 0, 0.1114, 0], ["Ba", "4a", 0, 0.1232, 0.3781], ["Al", "4a", 0, 0.4311, 0.2409], ["Sn", "4a", 0, 0.2194, 0.6578], ["Te", "4a", 0, 0.0504, 0.6347], ["Te", "4a", 0, 0.2798, 0.0102], ["Te", "4a", 0, 0.3102, 0.3109], ["Te", "4a", 0, 0.3567, 0.6866], ["Te", "4a", 0, 0.498, 0.4019]], "relaxed_in": "r²SCAN+rVV10", "starting_structure": "a calculated one from the Alexandria database"}, "values": {"mean_charges_e": {"Ba": 1.4, "Al": 1.93, "Sn": 0.79, "Te": -1.1}, "charges_of_unlike_sites_e": {"Te1": -1.28, "Te2": -0.86, "Te3": -1.01, "Te4": -1.03, "Te5": -1.34}, "mean_basin_volumes_Å3": {"Ba": 28.3, "Al": 9.2, "Sn": 23.9, "Te": 45.5}}, "ground_state": {"method": "r²SCAN+rVV10", "program": "our DFT code", "energy_above_hull_meV_per_atom": 36, "magnetic_order": "none"}, "run_times": {"this_property": ["Our DFT code, r²SCAN+rVV10 single point with Bader charges (18 atoms, 144 k-points): 42 s on 16 vCPUs (Intel Xeon)."]}}